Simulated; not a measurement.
{"formula": "TmSI", "space_group": "Pmmn", "property": "refractive index and optical absorption", "method": {"name": "r²SCAN+rVV10 by independent particles, moved to HSE06's gap, without excitons, local fields, phonons or spin–orbit coupling", "program": "our DFT code", "known_error": "We have no test with 4f electrons held in the core, and in our tests on 54 other crystals with direct gaps over 1.2 eV, it missed the refractive index measured below the gap by 3% on average."}, "notes": ["Local fields would lower the index and the absorption most for light polarised perpendicular to its layers. In our tests on four layered semiconductors, that index less the one within the layers was 0.2 to 0.6 too high, so a large birefringence may be half the real one, and a small one many times too small or of the wrong sign. If p, d or f levels of I form a band edge, spin–orbit coupling mixes them, which can brighten a weak or forbidden transition, though not one that parity forbids, and can shrink the spread between polarisations. The 4f electrons of Tm are held in the core, so every transition from or to them is missing, and the real crystal can absorb light below these onsets.", "The onsets share the error of HSE06's gap. In our tests on six semiconductors with 4f electrons in the core, HSE06's gap was narrower than the measured one, mostly an edge of absorption, by 0.35 eV on average and by up to 0.6.", "The remaining notes are on the crystal's structure and ground state.", "Tm is calculated as trivalent, with its 4f electrons held in the core, so their moment and levels are left out. Its PAW file is pslibrary's, regenerated with an added f projector that was set by agreement with VASP.", "Tm's empty 4f level may really lie below the conduction band, and narrow the gap.", "The gap in r²SCAN+rVV10 is usually too narrow, unless a real 4f level lies inside it.", "With spin–orbit coupling a gap in r²SCAN+rVV10 is usually too narrow, so it needn't be nearer the real one than the gap without.", "The ground state's values with spin–orbit coupling are our DFT code's without it, plus the changes that VASP finds in r²SCAN, since our DFT code can't add it with our PAW files that hold 4f electrons in the core."], "caution": "Some of these results are doubtful; see the notes after them.", "values": {"refractive_index_at_long_wavelengths": 2.18, "electronic_permittivity": 4.76, "refractive_index_at_589_nm": 2.28, "refractive_index_at_589_nm_by_polarisation": {"along a": 2.35, "along b": 2.27, "along c": 2.23}, "birefringence_at_long_wavelengths": 0.093, "birefringence_at_589_nm": 0.118, "abbe_number": 15, "onset_of_direct_absorption_at_1_per_μm_eV": 3.84, "onset_above_band_gap_eV": 0.38, "onset_of_direct_absorption_at_10_per_μm_eV": 4.04, "direct_absorption_at_589_nm_per_μm": 0, "efficiency_of_an_ideal_solar_cell_0.5_μm_thick_by_direct_absorption_percent": 0.2}, "structure": {"origin_choice": 2, "cell": {"a": 4.086, "b": 5.262, "c": 9.104}, "sites": [["Tm", "2a", 0.25, 0.25, 0.1192], ["S", "2b", 0.25, 0.75, 0.0734], ["I", "2b", 0.25, 0.75, 0.6419]], "relaxed_in": "r²SCAN+rVV10", "starting_structure": "a calculated one from the Alexandria database"}, "ground_state": {"method": "r²SCAN+rVV10", "program": "our DFT code", "energy_above_hull_meV_per_atom": 0, "magnetic_order_without_4f_moments": "none"}, "notes_on_the_results": {"notes": ["Every transition is moved up by 0.54 eV, which makes the least direct gap 3.46 eV, as in HSE06. That is also its band gap.", "The transition across r²SCAN+rVV10's least direct gap, at Γ, is forbidden or nearly so: its Kane energy 2|p|²/m is under 0.01 eV. The first transition at that point whose mean Kane energy is 1 eV or more lies 0.35 eV higher.", "Direct absorption that is under 1 per μm, but can still matter in a thick piece, begins at the least direct gap of 3.46 eV.", "Some polarisation reaches 1 per μm at 3.81 eV, and at 3.96 eV all of them do, a spread of 0.15 eV. By axis, it is first reached at 3.96 eV along a, 3.81 eV along b and 3.95 eV along c.", "Up to 10 eV, the mean ε₂, smoothed by 0.1 eV, has peaks of 6.5 at 4.6 eV, 5.8 at 6.0 eV and 7.2 at 8.0 eV.", "Spin–orbit coupling, which is left out, narrows the least direct gap by an estimated 0.19 eV, and may move the onsets by as much.", "The remaining notes are on the crystal's structure and ground state.", "Learned potentials relaxed some other structures of this formula and put them higher, and DFT didn't calculate them, so one may still be lower.", "The ground state's band edges weren't searched for again with spin–orbit coupling, so its gap with that may be too wide."]}, "run_times": {"this_property": ["Our DFT code, HSE06 single point with band energies (6 atoms, 64 k-points, bands at 4 k-points): 2.0 min on 16 vCPUs (Intel Xeon).", "Our DFT code, r²SCAN+rVV10 single point with independent-particle optics (6 atoms, 80 k-points, 40-point k-mesh for the optics, 79 bands, k·p interpolation between the k-points): 68 s on 4 vCPUs (Intel Xeon).", "Our DFT code, r²SCAN+rVV10 single point with independent-particle optics (6 atoms, 80 k-points, 1 k-point for the optics, 25 empty bands): 25 s on 4 vCPUs (Intel Xeon).", "Together these used 38 vCPU-minutes."]}}